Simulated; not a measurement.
{"formula": "Sr6Mn3RuO14", "space_group": "Amm2", "property": "magnetic moments under pressure", "method": {"name": "r²SCAN+U (U = 1.7 eV on Mn), from cells of slightly less and more volume with the shape and atoms relaxed, at 0 K", "program": "dft", "known_error": "In our tests of r²SCAN on three strongly magnetic metals, the net moment's fall with pressure was within 12% of the measured one in two of them, but three times too small in YFe₂, and in 29 crystals whose d ln m/d ln V was 1 or more, another meta-GGA found no magnetic order in half, and typically differed by a factor of two in the rest."}, "notes": ["The remaining notes are on the crystal's structure and ground state.", "r²SCAN+U can choose the wrong magnetic order, or give one to a crystal that really has none."], "caution": "The crystal's structure or ground state is in some doubt; see the notes after the results.", "values": {"log_moment_slope_with_log_volume": 0.51, "hydrostatic_bulk_modulus_GPa": 144}, "structure": {"cell": {"a": 5.472, "b": 5.472, "c": 20.106}, "sites": [["Sr", "2a", 0, 0, 0], ["Sr", "2a", 0, 0, 0.1779], ["Sr", "2a", 0, 0, 0.3677], ["Sr", "2b", 0.5, 0, 0.5012], ["Sr", "2b", 0.5, 0, 0.6781], ["Sr", "2b", 0.5, 0, 0.8674], ["Mn", "2a", 0, 0, 0.5847], ["Mn", "2a", 0, 0, 0.7786], ["Mn", "2b", 0.5, 0, 0.0831], ["Ru", "2b", 0.5, 0, 0.2782], ["O", "2a", 0, 0, 0.4896], ["O", "2a", 0, 0, 0.6833], ["O", "2a", 0, 0, 0.8745], ["O", "2b", 0.5, 0, 0.1818], ["O", "2b", 0.5, 0, 0.3766], ["O", "2b", 0.5, 0, 0.9896], ["O", "8f", 0.2501, 0.25, 0.7789], ["O", "8f", 0.25, 0.2499, 0.0867]], "relaxed_in": "r²SCAN+U (U = 1.7 eV on Mn)", "starting_structure": "a guess, made by putting other elements into another crystal's structure, and relaxing or resizing it with learned potentials"}, "ground_state": {"method": "r²SCAN+U", "program": "dft", "energy_above_hull_meV_per_atom": 4, "magnetic_order": "antiferromagnetic", "kind_of_order_is_decided_in_this_method": false}, "notes_on_the_results": {"notes": ["With 2% less and more volume (steps of 0.02 in ln V), and the shape and atoms relaxed, in the same magnetic order, the pressure changes by +3.03 and −2.73 GPa, which is a bulk modulus of 144 GPa. Each 1% of volume changes a by 0.33%, b by 0.33% and c by 0.34%.", "The integral of the spin density's size, which is 0.58 μB per atom, changes by −1.01% when squeezed and by +1.05% when stretched, so d ln m/d ln V is 0.51.", "The remaining notes are on the crystal's structure and ground state.", "The magnetic order is undecided, since the lowest states are too close to rank with confidence.", "The crystal comes out as a metal with its U, which suits insulators: a U favours moments, and an order of charges or orbitals that would open a gap can be missed.", "The ground state leaves out spin–orbit coupling, which is strong on Ru, and can change or remove the moments, and with them the order and any gap."]}, "run_times": {"this_property": ["r²SCAN+U relaxation in a fixed cell, 6 runs (48 atoms, 160 k-points, spin-polarised): from 5.8 min (4 steps) to 9.1 min (6 steps) on 16 vCPUs (Intel Xeon), summing to 42 min."]}}